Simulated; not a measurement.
{"formula": "Sr4YTi5O15", "space_group": "C2/m", "property": "orbital make-up of the electronic states", "method": {"name": "r²SCAN+U (U = 1.4 eV on Ti), with Löwdin's projections of the states", "program": "our DFT code", "known_error": "In our tests on eleven compounds of Cr to Ni, VASP's U, which acts on other orbitals than our DFT code's, gave the d states 1 to 9 points more of the valence edge, in one made the lowest empty state another band's, and moved the d states' centre up by up to 0.4 eV and the anion's p down by up to 0.6 in the five where those were compared, while another choice of orbitals often changes a share by 10 to 60% of itself."}, "notes": ["Our DFT code projects the states on free atoms' orbitals, made orthogonal by Löwdin's method, and our own script averages over energy, so counts and shares are approximate.", "A shell's centre is the mean energy of the middle 80% of its filled states, over all its element's atoms, and its marks are the means around their 10% and 90% points. Its count includes its share of the bonds, so a formally empty shell has one too.", "What a shell has below the lowest energy that is counted, as in the 2s bands of N, O and F, is left out, so its count can be short.", "Energies are from the Fermi level, and states are counted down to −12 eV. A shell may have gaps between its marks, so its centre is a mean and needn't be a level. Weight in a distant band can pull a mark far out, and the centre too.", "The U lowers the filled states of the shell that it acts on and raises the empty ones, so these figures depend on its size.", "Densities of states are of both spins, and are converged to about 5%, except beside narrow peaks and in dips. Those at the Fermi level are averaged over about 0.1 eV, so beside a steep edge they take in its tail.", "The rest of the states lies in shells that aren't named, such as most elements' outer s, or in no orbital, as between the atoms. Most metals' empty p shells aren't projected on, so their neighbours' counts and shares take in part of that weight.", "The empty d shell of Sr is projected on for the shares, and not for the counts.", "The d shells of Sr and Y are wide enough to take in part of the neighbours' states, so their weight in the filled states and at the Fermi level can be too high.", "The remaining notes are on the crystal's structure and ground state.", "r²SCAN+U can choose the wrong magnetic order, or give one to a crystal that really has none."], "caution": "The crystal's structure or ground state is in some doubt; see the notes after the results.", "structure": {"cell": {"a": 16.529, "b": 5.524, "c": 6.758, "beta": 105.64}, "sites": [["Sr", "4i", 0.1986, 0, 0.8002], ["Sr", "4i", 0.3998, 0, 0.6012], ["Y", "2a", 0, 0, 0], ["Ti", "2c", 0, 0, 0.5], ["Ti", "4i", 0.1997, 0, 0.3025], ["Ti", "4i", 0.4006, 0, 0.0978], ["O", "2b", 0, 0.5, 0], ["O", "4f", 0.25, 0.25, 0.5], ["O", "4i", 0.1002, 0, 0.4051], ["O", "4i", 0.2985, 0, 0.1909], ["O", "8j", 0.0467, 0.2447, 0.7093], ["O", "8j", 0.1423, 0.2426, 0.1005]], "relaxed_in": "r²SCAN+U (U = 1.4 eV on Ti)", "starting_structure": "a guess, made by putting other elements into another crystal's structure, and relaxing or resizing it with learned potentials"}, "values": {"filled_shells": {"Y 4d": {"electrons_per_atom": 1.0, "centre_eV": -5.75, "lower_mark_eV": -7.2, "upper_mark_eV": -3.9}, "Ti 3d": {"electrons_per_atom": 2.0, "centre_eV": -6.15, "lower_mark_eV": -7.3, "upper_mark_eV": -2.3}, "O 2p": {"electrons_per_atom": 5.1, "centre_eV": -5.33, "lower_mark_eV": -7.1, "upper_mark_eV": -3.7}}, "states_at_the_fermi_level_per_eV_per_atom": 0.15, "mean_states_per_eV_per_atom_in_ranges_from_the_fermi_level": {"−1.5 to 0 eV": 0.027, "−0.3 to 0 eV": 0.11, "0 to 0.3 eV": 0.24, "0 to 1.5 eV": 0.49}, "shares_at_the_fermi_level_percent": {"Ti 3d": 91, "O 2p": 5, "Sr 4d": 2, "Y 4d": 1, "the rest": 1}, "states_at_the_fermi_level_per_eV_per_atom_of_its_element": {"Sr 4d": 0.023, "Y 4d": 0.052, "Ti 3d": 0.7, "O 2p": 0.013}}, "ground_state": {"method": "r²SCAN+U", "program": "our DFT code", "energy_above_hull_meV_per_atom": 39, "magnetic_order": "ferromagnetic", "kind_of_order_is_decided_in_this_method": false}, "notes_on_the_results": {"notes": ["Within 1.5 eV of the Fermi level the density of states, per eV and atom and averaged over about 0.1 eV, is highest (0.97) at +1.40 eV. Unaveraged, it is under 0.002, as in a gap or a very light band, from about −2.99 to −0.49 eV.", "The remaining notes are on the crystal's structure and ground state.", "The magnetic order is undecided, since the lowest states are too close to rank with confidence.", "The electrons with a U may settle in several states, and this is the lowest that a search found in this cell.", "The ground state's Fermi level lies about 0.5 eV above a gap of about 2.5 eV, with 1 electron between them for every 25 atoms. A functional without exact exchange, or a high symmetry, can spread out a carrier that the real crystal traps.", "The crystal comes out as a metal with its U, which suits insulators: a U favours moments, and an order of charges or orbitals that would open a gap can be missed."]}, "run_times": {"this_property": ["Our DFT code, r²SCAN+U single point with density of states, 2 runs (25 atoms, 294 k-points, 1,690-point k-mesh for the density of states, spin-polarised): 5.2 to 5.5 min each on 16 vCPUs (AMD EPYC).", "Of these, the runs added for the analysis of the shells (methods run: r²SCAN+U) used 83 vCPU-minutes.", "Of these, the runs added for the analysis of the Fermi level (methods run: r²SCAN+U) used 87 vCPU-minutes.", "A calculation may also rest on runs that weren't added for it."]}}